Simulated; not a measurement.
{"formula": "Mg2In2Bi", "space_group": "P-1", "property": "plasma frequency and Fermi velocity", "method": {"name": "r²SCAN+rVV10", "program": "The DFT code and BoltzTraP2 26.3.1", "known_error": "In our tests on 28 metals, its plasma frequencies missed the measured ones by 13% in the median and were mostly too high, most of all in the magnets Fe and FeSn, at 1.7 and 2.6 times the measured."}, "notes": ["BoltzTraP2 interpolated the bands from 2500 irreducible k-points. The sums over the Fermi surface are at 300 K, without spin–orbit coupling. The plasma frequency is Drude's, unscreened. All electrons are taken to have one mean free path λ, which isn't calculated. Correlations that make electrons heavier are left out.", "The remaining notes are on the crystal's structure and ground state.", "The crystal's structure is within 0.1 Å of space group C2/m."], "values": {"plasma_frequency_eV": 7.08, "rms_fermi_velocity_1e5_m_per_s": 11.1, "resistivity_times_mean_free_path_1e-16_ohm_m2": 11.2, "lowest_plasma_frequency_eV": 6.61, "highest_plasma_frequency_eV": 7.77, "resistivity_times_mean_free_path_along_best_axis_1e-16_ohm_m2": 9.31, "resistivity_times_mean_free_path_along_worst_axis_1e-16_ohm_m2": 12.9}, "structure": {"cell": {"a": 4.406, "b": 5.441, "c": 6.104, "alpha": 76.38, "beta": 69.03, "gamma": 66.36}, "sites": [["Mg", "2i", 0.4041, 0.4005, 0.7919], ["In", "2i", 0.1922, 0.2057, 0.4084], ["Bi", "1a", 0, 0, 0]], "relaxed_in": "r²SCAN+rVV10", "starting_structure": "a calculated one from the Alexandria database"}, "ground_state": {"method": "r²SCAN+rVV10", "program": "dft", "energy_above_hull_meV_per_atom": 129, "magnetic_order": "none"}, "notes_on_the_results": {"notes": ["The plasma frequency is 7.77 eV at 22° from the normal to the ab plane, 6.81 at 5° from a and 6.61 at 17° from the normal to the ac plane, with a root mean square of 7.08. On their own k-mesh, these sums have 0.39 states per eV and atom at the Fermi level.", "The resistivity times λ is 9.31 × 10⁻¹⁶ Ω m² at 21° from the normal to the ab plane, 12.2 at 4° from a and 12.9 at 15° from the normal to the ac plane, with a harmonic mean of 11.2."]}, "run_times": {"this_property": ["r²SCAN+rVV10 single point with band energies, 5 runs (5 atoms, 378 k-points): from 7 s (bands at 347 k-points) to 31 s (bands at 2,500 k-points) on 16 vCPUs (AMD EPYC), summing to 69 s.", "BoltzTraP2, band interpolation and Boltzmann transport, 3 runs (5 atoms, 5 bands): from 11 s (347 irreducible k-points) to 30 s (2,500 irreducible k-points) on 4 vCPUs (Intel Xeon), summing to 53 s.", "Together these used 22 vCPU-minutes."]}}